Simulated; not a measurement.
{"formula": "EuSnTeO6", "space_group": "P312", "property": "Bader charges", "method": {"name": "r²SCAN, with Bader's analysis of the density", "program": "our DFT code", "known_error": "In our tests on over 100 crystals, our DFT code's and VASP's mean charges of an element differed by 0.01 e in the median, and by about 0.3 e at most, in perchlorates, where our DFT code's match a calculation with all the electrons."}, "notes": ["A Bader charge is not an oxidation state: in a salt it's usually smaller, and in an alloy it also counts how the atoms share the space.", "Our own script averages the atoms' charges, and gives any maximum of the density on a bond between two like atoms of a non-metal or metalloid to those atoms.", "Electrons between the atoms, as in an electride, count as an atom's unless the density has a maximum there.", "The values leave out spin–orbit coupling.", "The remaining notes are on the crystal's structure and ground state.", "r²SCAN can make the volume of a compound of divalent Eu 5% too small.", "r²SCAN can choose the wrong magnetic order in a metal."], "caution": "The crystal's structure or ground state is in some doubt; see the notes after the results.", "structure": {"cell": {"a": 5.349, "c": 5.229}, "sites": [["Eu", "1a", 0, 0, 0], ["Sn", "1d", "1/3", "2/3", 0.5], ["Te", "1f", "2/3", "1/3", 0.5], ["O", "6l", 0.3803, 0.0163, 0.7109]], "relaxed_in": "r²SCAN", "starting_structure": "a calculated one from the Alexandria database"}, "values": {"mean_charges_e": {"Eu": 1.85, "Sn": 2.54, "Te": 3.28, "O": -1.28}, "mean_basin_volumes_Å3": {"Eu": 18.6, "Sn": 10.3, "Te": 9.1, "O": 15.3}}, "ground_state": {"method": "r²SCAN", "program": "our DFT code", "energy_above_hull_meV_per_atom": 55, "magnetic_order": "antiferromagnetic", "kind_of_order_is_decided_in_this_method": false}, "notes_on_the_results": {"notes": ["The remaining notes are on the crystal's structure and ground state.", "The magnetic order is undecided, since the lowest states are too close to rank with confidence.", "r²SCAN puts europium's filled 4f states too high, which often closes a gap. In that functional the crystal's electrons nearly fill whole bands, so the real one may well be a semiconductor.", "Spin–orbit coupling takes the ground state's density of states at the Fermi level from 0.34 to 0.72 per eV per atom. So large a change may come from a sharp peak, and is then unreliable."]}, "run_times": {"this_property": ["Our DFT code, r²SCAN single point with Bader charges (18 atoms, 768 k-points, spin-polarised): 5.1 min on 32 vCPUs (AMD EPYC)."]}}